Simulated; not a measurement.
{"formula": "Ba2AuGeSi2", "space_group": "Fmmm", "property": "optical response and colour of a metal", "method": {"name": "r²SCAN", "program": "dft", "known_error": "In our tests on 21 metals, its reflectance near 633 nm missed the measured one by 4 percentage points in the median, but by 19 to 28 in copper, TiN and AuAl₂, and in an earlier test by 38 in VN."}, "notes": ["The spectrum is that of independent particles, without local fields or spin–orbit coupling. The free electrons' damping isn't calculated, but taken as 0.1 eV. The transitions between bands are smeared by 0.1 eV, and their lifetimes, which would smooth peaks and dips, are left out.", "A reflectance is a flat surface's at normal incidence, and the colour is that of its mirror reflection in daylight. They and ε are means over polarisations. The film is free-standing and has that mean ε, and the sunlight is AM1.5G. The sphere is far smaller than the wavelength, and a value for a range is a mean over photon energy."], "caution": "Some of these results are doubtful; see the notes after them.", "values": {"unscreened_plasma_energy_of_free_electrons_eV": null, "polarisation_of_plasmon_and_onset": "none, as they are those of the mean ε", "lowest_plasmon_eV": null, "interband_onset_eV": null, "reflectance_percent": {"450 nm": 40, "550 nm": 42, "633 nm": 42, "650 nm": 42}, "permittivity_at_633_nm": {"ε1": 6.6, "ε2": 15}, "interband_ε2": {"0.5 eV": 8.8, "0.75 eV": 20, "1 eV": 23, "1.25 eV": 17, "1.5 eV": 14, "2 eV": 15, "3 eV": 12, "5 eV": 7.5}, "colour_CIELAB": {"L*": 71, "a*": -1, "b*": 3, "C*": 3}, "sunlight_absorbed_by_an_opaque_piece_percent": 57, "daylight_through_a_10_nm_film_percent": 32, "width_of_hyperbolic_range_eV": 0.0, "absorption_of_a_small_sphere_in_water_um2_per_um3": {"400 to 700 nm": 12, "700 to 1350 nm": 5.7}, "mean_interband_ε2_from_800_to_2500_nm": 18}, "structure": {"cell": {"a": 8.598, "b": 10.033, "c": 14.893}, "sites": [["Ba", "8f", 0.25, 0.25, 0.25], ["Ba", "8h", 0, 0.2451, 0], ["Au", "8i", 0, 0, 0.3399], ["Ge", "8i", 0, 0, 0.1626], ["Si", "16n", 0.2478, 0, 0.08]], "relaxed_in": "r²SCAN", "starting_structure": "a calculated one from the Open Quantum Materials Database"}, "ground_state": {"method": "r²SCAN", "program": "dft", "energy_above_hull_meV_per_atom": 0, "magnetic_order": "none"}, "notes_on_the_results": {"notes": ["In this method it is a semimetal, whose few free carriers depend on how the Fermi level is smeared. Their plasma energy comes out about 1.3 eV (1.6 along a, 1.1 along b and 1.0 along c), which is too rough to count as a value, and the plasmon gets none either.", "Up to 8 eV, the mean ε₂ of the transitions between bands has local peaks of 25 at 0.9 eV and 14 at 3.2 eV. It is already over 1 at 0.3 eV, the lowest energy that is looked at, so no onset is given.", "At 633 nm, by axis, ε is 6.7 + 21i along a, 7.3 + 4.2i along b and 5.7 + 21i along c. Depending on the polarisation, it reflects 51% along a, 25% along b and 51% along c, a contrast of 25 points by the unrounded values.", "Between 0.5 and 5 eV, a small sphere of it in water absorbs with its most prominent peak at 1.40 eV, where its cross-section for each volume is 7.2 μm² per μm³ and ε is 2.5 + 5.7i for the polarisation that absorbs most. By 5 eV that cross-section has risen further, to 66. The sphere's plasmon needs ε₁ near −3.5 and a small ε₂.", "From 3.23 eV to 5.92 eV, ε₁ is negative for one polarisation and positive for another. But to count as hyperbolic it has to be larger in size than ε₂ in both, and no such range is 0.05 eV wide. Within that stretch it comes nearest at 4.00 eV, where ε is −2.9 + 10i along a, 4.9 + 7.2i along b and −4.7 + 7.9i along c."]}, "run_times": {"this_property": ["r²SCAN single point with independent-particle optics (12 atoms, 192 k-points, 48-point k-mesh for the optics, 170 bands, k·p interpolation between the k-points): 1.8 min on 4 vCPUs (AMD EPYC)."]}}